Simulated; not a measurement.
{"formula": "BiNiO3", "space_group": "R3", "property": "Bader charges", "method": {"name": "r²SCAN+U (U = 2.4 eV on Ni), with Bader's analysis of the density", "program": "our DFT code", "known_error": "In our tests on over 100 crystals, our DFT code's and VASP's mean charges of an element differed by 0.01 e in the median, and by about 0.3 e at most, in perchlorates, where our DFT code's match a calculation with all the electrons."}, "notes": ["Sites are numbered by element in the order of the structure's list, and are given only where an element's atoms differ by 0.05 e or more.", "A Bader charge is not an oxidation state: in a salt it's usually smaller, and in an alloy it also counts how the atoms share the space.", "Our own script averages the atoms' charges, and gives any maximum of the density on a bond between two like atoms of a non-metal or metalloid to those atoms.", "The values leave out spin–orbit coupling.", "The remaining notes are on the crystal's structure and ground state.", "In our tests on oxides of divalent Mn or Ni, the gap in r²SCAN with a U was mostly too narrow, by up to 1.8 eV.", "r²SCAN+U can choose the wrong magnetic order, or give one to a crystal that really has none."], "values": {"mean_charges_e": {"Bi": 2.24, "Ni": 1.32, "O": -1.19}, "charges_of_unlike_sites_e": {"Bi1": 2.47, "Bi2": 2.01}, "mean_basin_volumes_Å3": {"Bi": 15.4, "Ni": 9.0, "O": 12.4}}, "structure": {"cell": {"a": 5.439, "c": 14.417}, "sites": [["Bi", "3a", 0, 0, 0], ["Bi", "3a", 0, 0, 0.4866], ["Ni", "3a", 0, 0, 0.205], ["Ni", "3a", 0, 0, 0.7015], ["O", "9b", 0.0343, 0.6861, 0.2758], ["O", "9b", 0.0787, 0.356, 0.7708]], "relaxed_in": "r²SCAN+U (U = 2.4 eV on Ni)", "starting_structure": "a calculated one from the Alexandria database"}, "ground_state": {"method": "r²SCAN+U", "program": "our DFT code", "energy_above_hull_meV_per_atom": 37, "magnetic_order": "ferrimagnetic"}, "notes_on_the_results": {"notes": ["The remaining notes are on the crystal's structure and ground state.", "Its opposed Ni moments are equal, as in an antiferromagnet, and it counts as ferrimagnetic only because no symmetry relates their sites."]}, "run_times": {"this_property": ["Our DFT code, r²SCAN+U single point with Bader charges (10 atoms, 7×7×7 k-mesh, spin-polarised): 21 s on 16 vCPUs (AMD EPYC)."]}}